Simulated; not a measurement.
{"formula": "NaPb2BiCl8", "space_group": "P2/m", "property": "refractive index and optical absorption", "method": {"name": "r²SCAN+rVV10 by independent particles, moved to HSE06's gap, without excitons, local fields, phonons or spin–orbit coupling", "program": "dft", "known_error": "In our tests on 54 crystals with direct gaps over 1.2 eV, it missed the refractive index measured below the gap by 3% on average, while Abbe numbers were about a quarter too high, and absorption near the edge was often only half the measured."}, "notes": ["If p, d or f levels of Pb and Bi form a band edge, spin–orbit coupling mixes them, which can brighten a weak or forbidden transition, though not one that parity forbids, and can shrink the spread between polarisations.", "The onsets share the error of HSE06's gap. In our tests on ten halides of Tl or Pb, HSE06 without spin–orbit coupling missed the measured gap by 0.3 eV on average, either way.", "In our tests on five halides of Tl or Pb, HSE06's gap with the coupling was 0.4 to 1.0 eV narrower than the measured one.", "Coordinates of k are in the reciprocal axes of the conventional cell.", "The remaining notes are on the crystal's structure and ground state.", "Without spin–orbit coupling, the gap in r²SCAN+rVV10 of a compound of Pb, Bi or Po can be far wider than the real one, as it is in PbTe and Bi₂Te₃.", "With spin–orbit coupling a gap in r²SCAN+rVV10 is usually too narrow, so it needn't be nearer the real one than the gap without."], "caution": "Some of these results are doubtful; see the notes after them.", "values": {"refractive_index_at_long_wavelengths": 1.99, "electronic_permittivity": 3.94, "refractive_index_at_589_nm": 2.06, "refractive_index_at_589_nm_by_polarisation": {"at 27° from c": 2.04, "at 27° from a": 2.06, "along b": 2.07}, "birefringence_at_long_wavelengths": 0.033, "birefringence_at_589_nm": 0.031, "abbe_number": 18, "onset_of_direct_absorption_at_1_per_μm_eV": 4.26, "onset_above_band_gap_eV": 0.42, "onset_of_direct_absorption_at_10_per_μm_eV": 4.33, "direct_absorption_at_589_nm_per_μm": 0, "efficiency_of_an_ideal_solar_cell_0.5_μm_thick_by_direct_absorption_percent": 0.0}, "structure": {"cell": {"a": 6.4, "b": 8.48, "c": 6.601, "beta": 90.06}, "sites": [["Na", "1a", 0, 0, 0], ["Pb", "2l", 0.5, 0.2414, 0.5], ["Bi", "1b", 0, 0.5, 0], ["Cl", "2m", 0.2517, 0, 0.6566], ["Cl", "2n", 0.231, 0.5, 0.6554], ["Cl", "4o", 0.2397, 0.2586, 0.1411]], "relaxed_in": "r²SCAN+rVV10", "starting_structure": "a calculated one from the Alexandria database"}, "ground_state": {"method": "r²SCAN+rVV10", "program": "dft", "energy_above_hull_meV_per_atom": 46, "magnetic_order": "none"}, "notes_on_the_results": {"notes": ["Every transition is moved up by 0.55 eV, which makes the least direct gap 4.10 eV, as in HSE06. The band gap in HSE06 is 3.84 eV, and without phonons nothing is absorbed between the two.", "The transition across r²SCAN+rVV10's least direct gap, at the zone-boundary point k = (0.5, 0, 0), is weak: its Kane energy 2|p|²/m is 0.32 eV, as a mean over polarisations. The first transition at that point whose mean Kane energy is 1 eV or more lies 0.23 eV higher.", "Some polarisation reaches 1 per μm at 4.14 eV, and at 4.29 eV all of them do, a spread of 0.15 eV. The first polarisation lies along b and the last at 32° from c, 90° apart.", "Up to 11 eV, the mean ε₂, smoothed by 0.1 eV, has a peak of 7.8 at 6.2 eV.", "Spin–orbit coupling, which is left out, narrows the least direct gap by 1.04 eV, and may move the onsets by as much. A solar cell's efficiency could be far from this one."]}, "run_times": {"this_property": ["HSE06 single point with band energies (12 atoms, 16 k-points, bands at 8 k-points): 21 s on 16 vCPUs (Intel Xeon).", "r²SCAN+rVV10 single point with independent-particle optics (12 atoms, 54 k-points, 118 bands, k·p interpolation between the k-points): 1.9 min on 4 vCPUs (Intel Xeon).", "r²SCAN+rVV10 single point with independent-particle optics (12 atoms, 54 k-points, 1 k-point for the optics, 31 empty bands): 51 s on 4 vCPUs (Intel Xeon).", "Together these used 17 vCPU-minutes."]}}